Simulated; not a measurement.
{"formula": "NiRh14Al", "space_group": "P4/mmm", "property": "plasma frequency and Fermi velocity", "method": {"name": "r²SCAN", "program": "The DFT code and BoltzTraP2 26.3.1", "known_error": "In our tests on 28 metals, its plasma frequencies missed the measured ones by 13% in the median and were mostly too high, most of all in the magnets Fe and FeSn, at 1.7 and 2.6 times the measured."}, "notes": ["BoltzTraP2 interpolated the bands from 4059 irreducible k-points. The sums over the Fermi surface are at 300 K, without spin–orbit coupling. The plasma frequency is Drude's, unscreened. All electrons are taken to have one mean free path λ, which isn't calculated. Correlations that make electrons heavier are left out.", "These are the figures of the magnetic order that is given, and can change much with that order.", "The remaining notes are on the crystal's structure and ground state.", "r²SCAN can give a metal moments that are too large, or that the real one lacks, and can choose the wrong order."], "structure": {"cell": {"a": 5.352, "c": 7.576}, "sites": [["Ni", "1a", 0, 0, 0], ["Rh", "1b", 0, 0, 0.5], ["Rh", "1d", 0.5, 0.5, 0.5], ["Rh", "2e", 0, 0.5, 0.5], ["Rh", "2f", 0, 0.5, 0], ["Rh", "8r", 0.2491, 0.2491, 0.2493], ["Al", "1c", 0.5, 0.5, 0]], "relaxed_in": "r²SCAN", "starting_structure": "a calculated one from the Alexandria database"}, "values": {"plasma_frequency_eV": 4.95, "rms_fermi_velocity_1e5_m_per_s": 3.4, "resistivity_times_mean_free_path_1e-16_ohm_m2": 7.84, "lowest_plasma_frequency_eV": 4.12, "highest_plasma_frequency_eV": 5.32, "resistivity_times_mean_free_path_along_best_axis_1e-16_ohm_m2": 7.03, "resistivity_times_mean_free_path_along_worst_axis_1e-16_ohm_m2": 10.2, "spin_polarisation_of_current_percent": -16}, "ground_state": {"method": "r²SCAN", "program": "dft", "energy_above_hull_meV_per_atom": 36, "magnetic_order": "ferromagnetic"}, "notes_on_the_results": {"notes": ["The plasma frequency is 5.32 eV in the ab plane and 4.12 along c, with a root mean square of 4.95.", "The resistivity times λ is 7.03 × 10⁻¹⁶ Ω m² in the ab plane and 10.2 along c, with a harmonic mean of 7.84.", "The mean plasma frequency is 3.21 eV for the majority spin and 3.76 eV for the minority spin, which add in squares. In these sums the two spins have 0.54 and 0.56 states per eV and atom, with root-mean-square velocities of 3.15 and 3.62 × 10⁵ m/s. With one relaxation time, the current's spin polarisation is 16%, in favour of the minority spin."]}, "run_times": {"this_property": ["r²SCAN single point with band energies, 35 runs (16 atoms, 972 k-points, spin-polarised): from 38 s (bands at 160 k-points) to 3.0 min (bands at 290 k-points) on 16 vCPUs, summing to 55 min.", "BoltzTraP2, band interpolation and Boltzmann transport, 5 runs (16 atoms): from 8 s (39 bands, 48 irreducible k-points) to 40 s (42 bands, 1,521 irreducible k-points) on 4 vCPUs (AMD EPYC), summing to 80 s.", "BoltzTraP2, band interpolation and Boltzmann transport (16 atoms, 43 bands, 4,059 irreducible k-points): 1.9 min on 32 vCPUs (Intel Xeon).", "Together these used 16 vCPU-hours."]}}